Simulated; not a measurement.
{"formula": "EuIBr", "space_group": "Pnma", "property": "orbital make-up of the electronic states", "method": {"name": "r²SCAN+rVV10, with Löwdin's projections of the states", "program": "our DFT code", "known_error": "In our tests on 61 crystals, our DFT code and VASP agreed within 0.05 eV on a centre and 1 point on a share nine times in ten, but another choice of orbitals often changes a share by 10 to 60% of itself, and typically moves a centre by 0.1 eV, or by 0.3 for an early metal's d and 0.7 for a metal's p."}, "notes": ["Our DFT code projects the states on free atoms' orbitals, made orthogonal by Löwdin's method, and our own script averages over energy, so counts and shares are approximate.", "A shell's centre is the mean energy of the middle 80% of its filled states, over all its element's atoms, and its marks are the means around their 10% and 90% points. Its count includes its share of the bonds, so a formally empty shell has one too.", "Energies are from the valence-band top, and states are counted down to −12 eV, or −17 for Eu 5d, I 5p and Br 4p. A shell may have gaps between its marks, so its centre is a mean and needn't be a level. Weight in a distant band can pull a mark far out, and the centre too.", "The shares of the highest filled and the lowest empty state are means over any states that are degenerate with them. Those within 0.3 eV can differ, since a flatter band nearby can outweigh that state.", "The rest of the states lies in shells that aren't named, such as most elements' outer s, or in no orbital, as between the atoms. Most metals' empty p shells aren't projected on, so their neighbours' counts and shares take in part of that weight.", "The d shell of Eu is wide enough to take in part of the neighbours' states, so its weight in the filled states can be too high.", "These states are calculated without spin–orbit coupling, which would split Br 4p, Eu 4f and I 5p.", "The remaining notes are on the crystal's structure and ground state.", "r²SCAN can make the volume of a compound of divalent Eu 5% too small.", "r²SCAN puts europium's filled 4f states too high, so the real gap may be much wider than r²SCAN's.", "With spin–orbit coupling a gap in r²SCAN+rVV10 is usually too narrow, so it needn't be nearer the real one than the gap without.", "r²SCAN+rVV10 can choose the wrong magnetic order, or give one to a crystal that really has none."], "structure": {"cell": {"a": 8.339, "b": 4.743, "c": 9.686}, "sites": [["Eu", "4c", 0.2265, 0.25, 0.1291], ["I", "4c", 0.4734, 0.25, 0.8327], ["Br", "4c", 0.3554, 0.25, 0.4356]], "relaxed_in": "r²SCAN+rVV10", "starting_structure": "a measured one from the Crystallography Open Database"}, "values": {"filled_shells": {"Eu 5d": {"electrons_per_atom": 1.2, "centre_eV": null, "lower_mark_eV": null, "upper_mark_eV": -3.1}, "Eu 4f": {"electrons_per_atom": 7.0, "centre_eV": -0.08, "lower_mark_eV": -0.1, "upper_mark_eV": 0.0}, "I 5p": {"electrons_per_atom": 5.3, "centre_eV": -3.75, "lower_mark_eV": -5.4, "upper_mark_eV": -2.8}, "Br 4p": {"electrons_per_atom": 5.4, "centre_eV": -4.53, "lower_mark_eV": -5.6, "upper_mark_eV": -3.1}}, "shares_within_0.3_eV_of_the_valence_band_top_percent": {"Eu 4f": 99}, "shares_within_0.3_eV_of_the_conduction_band_bottom_percent": {"Eu 5d": 76, "Eu 4f": 3, "I 5p": 1, "Br 4p": 1, "the rest": 18}, "shares_of_the_highest_filled_state_percent": {"Eu 4f": 97, "I 5p": 1, "Br 4p": 1, "Eu 5d": 1}, "shares_of_the_lowest_empty_state_percent": {"Eu 5d": 75, "Eu 4f": 4, "the rest": 21}, "other_spins_edge_below_the_valence_band_top_eV": 2.43, "other_spins_edge_above_the_conduction_band_bottom_eV": 0.44, "top_and_bottom_have_opposite_spins": false}, "ground_state": {"method": "r²SCAN+rVV10", "program": "our DFT code", "energy_above_hull_meV_per_atom": 0, "magnetic_order": "ferromagnetic"}, "notes_on_the_results": {"notes": ["Part of Eu 5d lies far down, among the s bands, which pull its lower mark down to −15.3 eV, and can pull its centre too, which comes out at −6.02 eV, so neither is given as a value."]}, "run_times": {"this_property": ["Our DFT code, r²SCAN+rVV10 single point with density of states (12 atoms, 54 k-points, 504-point k-mesh for the density of states, spin-polarised): 87 s on 16 vCPUs (AMD EPYC)."]}}